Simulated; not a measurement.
{"formula": "InAlP2", "space_group": "P-4m2", "property": "a dopant's or impurity's charge states, levels and formation energy", "of": {"defect": "interstitial K"}, "series": ["Guests between the atoms in InAlP2 (P-4m2)", "K between the atoms in different crystals"], "results": {"r²SCAN": {"method": {"name": "r²SCAN supercell at one k-point, searched from several starting structures in PBEsol, corrected for its size, and set against HSE06's band edges, with the energies of the states that are stable or nearly so from a larger supercell of 96 atoms", "program": "VASP 6.6.1 for the supercells and the alignment of the band edges, and our DFT code for the host's permittivities, gap in HSE06 and competing phases, with our own scripts for the search, the relaxations and the size correction", "known_error": "As it's run here, against 10 measured levels of interstitials (all in Si or Ge), this method was 0.08 eV off on average, or 7% of the gap (18% at worst), where guessing mid-gap is 27% off. Any that it didn't find in the gap (2) count as at its edge. That passed our mark. The tests of the method as it's run here weren't blind: the calculation, and our rules for which values count, were refined after results on those cases had been seen, though nothing was fitted to them. Formation energies were checked only for 8 interstitial 3d metals in Si, and were 0.43 eV (16%) from measured ones on average, and mostly too low.", "formation_energies": "They are VASP's, all raised by 0.01 eV, which is our DFT code's difference from it on single points at a charge of +1, each with its own elements. That is because VASP's PAW files here are lighter."}, "values": {"host_band_gap_in_HSE06_eV": 2.27, "stable_charges": [1], "further_charges_may_be_stable": true, "transition_levels": [], "formation_energy_with_fermi_level_at_valence_band_top_eV": {"+1": 2.36}, "formation_energy_with_fermi_level_in_mid_gap_eV": 3.5, "growth_for_these_energies": {"favours_the_defect": "most", "chemical_potentials_from_elements_at_0_K_eV": {"K": -0.84}, "in_equilibrium_with": ["the phases into which the crystal would decompose, in its place", "solid InP from the Materials Project", "solid KInP from Alexandria"]}}, "bader_charges": {"method": "Bader's partition of r²SCAN's density in our DFT code, on VASP's structures and spins, in units of e. They are usually much smaller than formal charges.", "by_the_cell's_charge": {"+1": {"guest": 0.61, "nearest_neighbours": [{"element": "In", "count": 2, "mean_charge": 0.92, "in_the_perfect_crystal": 0.97}, {"element": "Al", "count": 2, "mean_charge": 2.14, "in_the_perfect_crystal": 2.2}, {"element": "P", "count": 6, "mean_charge": -1.58, "in_the_perfect_crystal": -1.59}]}, "−1": {"guest": 0.73, "nearest_neighbours": [{"element": "Al", "count": 2, "mean_charge": 1.73, "in_the_perfect_crystal": 2.2}, {"element": "P", "count": 4, "mean_charge": -1.59, "in_the_perfect_crystal": -1.59}]}}}, "second_code": {"method": "Our DFT code repeated the stable states in r²SCAN as single points on VASP's structures and spins, with its own PAW files and its own energies of the elements. It then searched each for a lower electronic state, with the spin free and the atoms held. The structures, the band edges, any change in a larger supercell and any hydrogen-like estimate are taken from the first calculation, so those aren't checked.", "formation_energy_from_the_elements_in_mid_gap": {"VASP_eV": 2.65, "dft_eV": 2.66, "difference_as_percent": 0.3}, "search_by_charge": {"+1": "It found no state more than 0.05 eV lower.", "−1": "It found no state more than 0.05 eV lower."}}}, "HSE06": {"method": {"name": "HSE06 supercell at one k-point, with the atoms relaxed from where r²SCAN left them after a search in PBEsol, and corrected for its size, with r²SCAN's changes of energy in a larger supercell of 96 atoms", "program": "Our DFT code, after the semilocal runs in VASP 6.6.1, with our own scripts for the search, the relaxations and the size correction", "known_error": "As it's run here, against 9 measured levels of interstitials (all in Si or Ge), this method was 0.13 eV off on average, or 12% of the gap (28% at worst), where guessing mid-gap is 26% off. Any that it didn't find in the gap (2) count as at its edge. That missed our pass mark, since it lacked over a fifth of the levels. It gave no value for 1 more. The tests of the method as it's run here weren't blind: the calculation, and our rules for which values count, were refined after results on those cases had been seen, though nothing was fitted to them."}, "values": {"host_band_gap_eV": 2.27, "stable_charges": [1], "further_charges_may_be_stable": true, "transition_levels": []}}, "DD-RSH-CAM": {"method": {"name": "DD-RSH-CAM supercell at one k-point, with the atoms relaxed from where r²SCAN left them after a search in PBEsol, and corrected for its size, with r²SCAN's changes of energy in a larger supercell of 96 atoms", "program": "Our DFT code, after the semilocal runs in VASP 6.6.1, with our own scripts for the search, the relaxations and the size correction", "known_error": "As it's run here, against 9 measured levels of interstitials (all in Si or Ge), this method was 0.23 eV off on average, or 20% of the gap (54% at worst), and mostly too high, where guessing mid-gap is 26% off. Any that it didn't find in the gap (2) count as at its edge. That missed our pass mark, since it lacked over a fifth of the levels. It gave no value for 1 more. The tests of the method as it's run here weren't blind: the calculation, and our rules for which values count, were refined after results on those cases had been seen, though nothing was fitted to them."}, "values": {"host_band_gap_eV": 2.38, "stable_charges": [1], "further_charges_may_be_stable": true, "transition_levels": []}}}, "agreement": "The functionals r²SCAN, HSE06 and DD-RSH-CAM agree that this defect can turn positive (a donor level), and that it is stable at a charge of +1. A level counts here however deep it is, and needn't dope the crystal. Further charges may be stable in each. These results aren't independent: the hybrids start from r²SCAN's structures and spins, or from each other's, and try no other charge, and r²SCAN takes HSE06's band edges.", "formation_energy_from_the_elements_in_mid_gap": {"about": "The guest comes from its element at 0 K, and any atom that it replaces returns to its own, so no compound limits their chemical potentials. The Fermi level is in the middle of HSE06's gap, and each method has its own lowest charge there. The elements have r²SCAN's structures and magnetic orders in each method, but for weak moments and moves worth under 0.05 eV, and any change that r²SCAN found in a larger supercell is added in each. Unless it's noted otherwise, the r²SCAN and rev-vdW-DF2 values are VASP's, shifted by our DFT code's difference from it on single points in r²SCAN. The HSE06 value comes from the same code and supercells as its levels, with no dispersion forces. The rev-vdW-DF2 value comes from single points in VASP on r²SCAN's structures and spins, at each charge within 0.5 eV of the lowest in r²SCAN. HSE06's and rev-vdW-DF2's formation energies haven't been checked against measurements.", "r²SCAN": {"program": "VASP, shifted towards our DFT code", "charge": 1, "energy_eV": 2.66}, "HSE06": {"program": "our DFT code", "charge": 1, "energy_eV": 2.83, "by_charge_with_fermi_level_at_valence_band_top_eV": {"+1": 1.69}}, "rev-vdW-DF2": {"program": "VASP, shifted towards our DFT code", "charge": 1, "energy_eV": 2.49}, "agreement": {"on_the_sign": "they agree", "spread_eV": 0.34, "spread_as_percent_of_the_mean_size": 13}}, "explaining_quantities": {"about": "These are for the first supercell, and the charges that came out stable, except those whose energy is only an estimate. Each functional relaxes from the last one's structure, and stops once it's predicted to gain under 8 meV more (16 in r²SCAN, after its first step), so distances may be a few hundredths of an Å off its own minimum, or still the last one's. One k-point can split bonds that should be equal, by as much as 6% for a soft centre in a narrow gap, and so a splitting of that size doesn't show a real distortion. A guest's move off its site may be false too. Orbitals are Kohn–Sham ones at the supercell's one k-point, which misses the band edges, and count from that functional's own valence-band top with no correction for the cell's charge, so they aren't transition levels. The nearest atoms needn't all be bonded.", "host_band_edges_on_r²SCAN's_structure_with_the_mean_potentials_aligned": {"r²SCAN": {"valence_band_top_eV": 0.0, "conduction_band_bottom_eV": 1.92}, "HSE06": {"valence_band_top_eV": -0.27, "conduction_band_bottom_eV": 2.0}}, "host_static_permittivity_in_r²SCAN_principal_values": [10.9, 10.9, 11.0], "r²SCAN": {"moments_and_shares": "within VASP's atomic spheres", "by_charge": {"+1": {"nearest_atoms_Å": {"Al": [2.72, 2.72], "In": [2.75, 2.76], "P": [2.88, 2.88, 2.89, 2.9, 2.91, 2.92]}, "largest_move_of_a_host_atom_Å": 0.35, "the_cell's_moment_μB": 0, "highest_filled_orbital": {"eV": -0.42, "percent_on_the_guest": 1}, "lowest_empty_orbital": {"eV": 2.04, "percent_on_the_guest": 6}}, "-1": {"is_settled": false, "nearest_atoms_Å": {"P": [2.82, 3.04, 3.08, 3.26], "Al": [2.91, 3.31], "In": [3.44, 3.51]}, "largest_move_of_a_host_atom_Å": 1.76, "the_cell's_moment_μB": 0, "highest_filled_orbital": {"eV": 1.32, "percent_on_the_guest": 2}, "lowest_empty_orbital": {"eV": 2.28, "percent_on_the_guest": 1}}}}, "HSE06": {"moments_and_shares": "Hirshfeld's and Voronoi's, in our DFT code", "by_charge": {"+1": {"nearest_atoms_Å": {"Al": [2.72, 2.72], "In": [2.76, 2.77], "P": [2.87, 2.87, 2.88, 2.88, 2.89, 2.91]}, "largest_move_of_a_host_atom_Å": 0.36, "the_cell's_moment_μB": 0, "highest_filled_orbital": {"eV": -0.46, "percent_on_the_guest": 1}, "lowest_empty_orbital": {"eV": 2.44, "percent_on_the_guest": 2}}, "-1": {"is_settled": false, "nearest_atoms_Å": {"P": [2.84, 3.04, 3.08, 3.26], "Al": [2.9, 3.3], "In": [3.45, 3.49]}, "largest_move_of_a_host_atom_Å": 1.76, "the_cell's_moment_μB": 0, "highest_filled_orbital": {"eV": 1.43, "percent_on_the_guest": 1}, "lowest_empty_orbital": {"eV": 2.66, "percent_on_the_guest": 1}}}}, "DD-RSH-CAM": {"moments_and_shares": "Hirshfeld's and Voronoi's, in our DFT code", "by_charge": {"+1": {"nearest_atoms_Å": {"Al": [2.72, 2.72], "In": [2.76, 2.77], "P": [2.87, 2.87, 2.88, 2.88, 2.89, 2.9]}, "largest_move_of_a_host_atom_Å": 0.36, "the_cell's_moment_μB": 0, "highest_filled_orbital": {"eV": -0.45, "percent_on_the_guest": 1}, "lowest_empty_orbital": {"eV": 2.56, "percent_on_the_guest": 2}}, "-1": {"is_settled": false, "nearest_atoms_Å": {"P": [2.84, 3.03, 3.07, 3.25], "Al": [2.9, 3.31], "In": [3.46, 3.49]}, "largest_move_of_a_host_atom_Å": 1.76, "the_cell's_moment_μB": 0, "highest_filled_orbital": {"eV": 1.39, "percent_on_the_guest": 1}, "lowest_empty_orbital": {"eV": 2.79, "percent_on_the_guest": 1}}}}}, "structure": {"host": {"relaxed_in": "r²SCAN", "relaxed_by": "our DFT code", "cell": {"a": 4.016, "c": 5.694}, "sites": [["In", "1a", 0, 0, 0], ["Al", "1c", 0.5, 0.5, 0.5], ["P", "2g", 0, 0.5, 0.2724]], "starting_structure": "a calculated one, made by putting other elements into a structure from the Materials Project or the Crystallography Open Database and relaxing it with the learned potential PET-OMat"}, "defect_in_r²SCAN": {"supercell_vectors_Å": [[-4.016, -8.033, -5.694], [4.016, -8.033, 5.694], [-8.033, 4.016, 5.694]], "the_16_nearest_atoms_from_the_guest_by_charge_Å": {"+1": [["Al", -0.01, -2.16, 1.66], ["Al", -0.01, 2.16, 1.65], ["In", 2.3, 0.01, -1.5], ["In", -2.3, 0.0, -1.53], ["P", -0.02, 0.01, 2.88], ["P", -2.05, 2.02, 0.19], ["P", 2.05, -2.03, 0.23], ["P", -2.06, -2.02, 0.23], ["P", 2.05, 2.05, 0.22], ["P", 0.0, 0.0, -2.92], ["Al", -0.02, -2.01, -4.19], ["In", -1.97, -4.0, -1.32], ["Al", -0.02, 2.01, -4.19], ["In", -2.01, 4.02, -1.34], ["In", 1.98, 4.04, -1.34], ["In", 2.02, -4.02, -1.33]], "-1, not settled": [["P", -2.26, 0.07, -1.68], ["Al", 2.49, 0.06, 1.51], ["P", 1.22, -2.01, 1.92], ["P", 1.17, 2.1, 1.93], ["P", 3.15, 0.03, -0.84], ["Al", -3.28, 0.03, 0.41], ["In", -1.15, -1.98, -2.58], ["In", -1.08, 2.08, -2.61], ["P", -2.92, -1.92, 1.77], ["P", -0.94, -3.74, -0.79], ["P", -2.94, 2.0, 1.73], ["In", -0.89, -2.0, 3.33], ["Al", 1.09, -3.83, 0.43], ["In", -0.93, 2.07, 3.36], ["P", -0.99, 3.85, -0.82], ["Al", 0.99, 3.92, 0.44]]}}}, "notes": {"on all the methods": ["Charges from +1 to −1 were calculated, in a supercell of 48 atoms whose images lie 10.6 Å apart. There, at one mean-value k-point, away from Γ, VASP relaxed 90 defect structures with PBEsol, and then, with r²SCAN, the best at each charge that the defect held. A relaxation stops, often at its first step in the second functional, once it is predicted to gain under 4 meV more in the first or 8 meV in the second (16 after its first step), and that gain is counted. One that runs out of steps may have up to 50 meV left. The size correction (after Kumagai and Oba) uses a static permittivity of 10.9 to 11.0 by axis. Of the structures in PBEsol, 64 began from random places, at charges of +1, 0 and −1, and 31 of these came to no usable end. An earlier best structure at each such charge was also relaxed further in PBEsol, towards a tolerance of 0.2 meV. Where PBEsol left other forms near the best there, the lowest few were relaxed in r²SCAN too. Last, three in PBEsol began from the best structure of a nearby charge. That stage, with its finds carried to nearby charges, lowered the first supercell's own state by 0.07 eV at 0 and 0.69 eV at −1. Since the first supercell's size can decide between close structures, one more of them, at a charge of +1, was relaxed in r²SCAN in a larger one too. No clearly lower state came of that.", "At a charge of −1 the defect has more electrons than its kind usually holds. The extra electrons may be trapped on the host's atoms beside it, and no run shows whether they would be lower if trapped far away.", "Only its likeliest places and some random ones were calculated, so a lower one may have been missed.", "A guest that takes a host atom's site, and leaves that atom between the others, can count as this defect too, but the search often misses such forms. The values aren't compared with those of the two as separate defects, which may cost less.", "Only the nearest neighbours are listed, so longer bonds may be left out.", "Every value leaves out spin–orbit coupling, which in r²SCAN narrows the host's gap by 0.05 eV (3%).", "The host was relaxed with its symmetry kept. On a coarser k-mesh that both codes took, VASP's gap with the supercell's PAW files differs from our DFT code's in HSE06 by +0.003 eV (+0.1%), and in DD-RSH-CAM by +0.011 eV (+0.5%).", "DD-RSH-CAM's share of exact exchange comes from the electronic permittivity in r²SCAN, and wasn't made self-consistent. Fitted to the screening in the random-phase approximation on r²SCAN's bands, its inverse range is 1.22 Å⁻¹.", "The search can still miss a lower structure. In 91 settled defects of a random sample, twelve further random starting structures at each charge that they held lowered the least energy at some Fermi level by over 0.1 eV in 11, in r²SCAN's first supercell. The median of those falls was 0.4 eV (17% of the gap), and the largest 1.9 eV. Counting unstable charges too, 27 of 424 states fell by over 0.1 eV. This record's search had one more round than was tested there, and how often that still misses a structure wasn't measured.", "At a charge of 0, the search's last stage replaced its earlier state, for a gain of under 0.5 eV. That earlier state could still be the lower in a larger supercell or a hybrid.", "To scale any error here, 0.1 eV is 4.4% of this crystal's gap in HSE06. The tests and other runs of ours that the methods' notes cite mostly used earlier builds of the programs."], "on r²SCAN": ["Aligned by the mean electrostatic potential, HSE06's valence-band top lies 0.27 eV below r²SCAN's, and its conduction-band bottom 0.08 eV above r²SCAN's, whose gap is 1.92 eV with the supercell's settings. Unless it is said below, a deep level stays put while those edges move, so its depth changes by that edge's shift.", "With r²SCAN, VASP also relaxed the states that are stable or nearly so in a larger supercell, of 96 atoms whose images lie 13.9 Å apart, and corrected them likewise. That changed their energies by −0.01 eV at +1, +0.06 eV at 0 and +0.10 eV at −1. The results include those changes, while the structures are the first cell's. Any other charge takes the change of the nearest one that was repeated. Counting from the valence-band top, the first cell alone gave (+1/−1) at 2.02 eV. Not all of that is settled.", "At a charge of +1, it has 2 Al at 2.72 Å, 2 In at 2.75 Å and 6 P at 2.88 to 2.92 Å. At a charge of −1, it has 4 P at 2.82 to 3.26 Å and 2 Al at 2.91 to 3.31 Å, and one Al atom has moved 1.8 Å away from it.", "These energies put the crystal 14 meV per atom above its competing phases of other formulas, which is within the functional's error, so it is taken as level with them, which narrows the chemical potentials' range or fixes them. From its element at 0 K, whatever else that would form, it costs 0.84 eV less.", "A charge more negative than 0 would be unusual for this defect, and isn't counted. Whether a charge more negative than +1 is stable isn't known, since that turns on an energy that this method can't give.", "These numbers aren't settled, and are only for information. With the Fermi level at the valence-band top, the formation energy came out at 6.51 eV at a charge of −1. Counted from the valence-band top, the runs put the level (+1/−1) at 2.07 eV.", "The chemical potentials rest on energies at 0 K in r²SCAN, by our DFT code, of the elements, the host and any competing phases, each relaxed within its symmetry and searched for lower magnetic states in small cells. Those phases were picked from lists of known and predicted crystals by earlier calculations and learned potentials' estimates, so one may have been missed. Unmeasured cells that seem to be only the host with a little of the guest weren't counted.", "The potentials depend on a compound of which our lists have no measured structure. If it isn't really so stable, the defect would usually cost less."], "on HSE06": ["Our DFT code then relaxed the perfect cell and three of the defect's structures in HSE06, on the same lattice. The perfect cell's atoms hardly moved. The valence-band top and the gap of 2.27 eV are HSE06's by our DFT code for the crystal's own cell, whose atoms were relaxed likewise, but on a k-mesh and with its symmetry kept. That hardly changed the gap.", "The study in r²SCAN has these doubts. A charge more negative than 0 would be unusual for this defect, and isn't counted. Whether a charge more negative than +1 is stable isn't known, since that turns on an energy that this method can't give. The hybrid started only from its structures, so a level beside a charge of −1 isn't settled here either.", "At each structure's end our DFT code searched for a lower electronic state, with the net spin free. The atoms were held in that search, so it can miss a state that is lower only once they have moved. For the states that count it found none more than 0.03 eV lower.", "With r²SCAN, VASP also relaxed the states that are stable or nearly so in a larger supercell, of 96 atoms whose images lie 13.9 Å apart, and corrected them likewise. That changed their energies by −0.01 eV at +1, +0.06 eV at 0 and +0.10 eV at −1. HSE06 wasn't run in that cell, and its energies at those charges are given the same changes. Any other charge takes the change of the nearest one that was repeated.", "As the Fermi level rises through the gap, the defect's charge seems to go from +1 to −1. (+1/−1) isn't settled, and came out 2.02 eV above the valence-band top and 0.24 eV below the conduction-band bottom. It takes more than one electron at once (negative U), and there the charge 0 lies 0.15 eV higher.", "Counting from the valence-band top, the study from r²SCAN's energies, in the same gap, has (+1/−1) at 2.07 eV. Not all of that study's levels are settled.", "At a charge of +1, it has 2 Al at 2.72 Å, 2 In at 2.77 Å and 6 P at 2.87 to 2.91 Å. At a charge of −1, it has 4 P at 2.84 to 3.26 Å, 2 Al at 2.90 to 3.30 Å and 1 In at 3.45 Å, and one Al atom has moved 1.8 Å away from it.", "The defect's own relaxation in HSE06 gained 0.01 eV at +1, 0.02 eV at 0 and 0.02 eV at −1.", "The following capture's numbers are only for information, and aren't settled, since one of its two states isn't counted as stable. At a charge of −1 the defect can capture a hole from the valence-band top, which frees 1.87 eV. The atoms then move, by 2.4 amu^½ Å in mass-weighted distance, and give 0.20 eV to phonons, so the emission peaks at 1.67 eV. Of that relaxation, 0.04 eV is the correction for the cell's size, mostly for the ions' polarisation beyond it. The motion and its forces are only those within the cell. By the forces that set off that motion, the phonons' mean energy is 35 meV, and so the Huang–Rhys factor is 5.8. That makes the band 0.20 eV wide at half its height in the cold, and 0.26 eV at 300 K. The two states' parabolas cross 3.4 eV up, which is the classical barrier to capture without light. Any error in HSE06's gap passes into these energies. The two charges' structures weren't found in matching places and orientations, and copies that are alike in the crystal can differ in energy in this supercell at its one k-point. So the final state was relaxed again from its copy nearest the initial structure, and ended 0.08 eV lower. The forces lead towards that copy, so the relaxation and distance above are to it. This capture is at the level (0/−1), 1.87 eV above the valence-band top and 0.39 eV below the conduction-band bottom. That isn't among the levels above, since the state at a charge of 0 misses being stable by 0.15 eV where it comes nearest. In that state, with one unpaired electron, it has 4 P at 2.83 to 3.15 Å, 2 Al at 2.86 to 3.35 Å and 2 In at 3.37 to 3.43 Å, and one Al atom has moved 1.7 Å away from it."], "on DD-RSH-CAM": ["Our DFT code then relaxed the perfect cell and three of the defect's structures in DD-RSH-CAM, on the same lattice. The perfect cell's atoms moved by up to 0.01 Å, which gained 0.00 eV, and the defect's structures were given the same moves beforehand. The valence-band top and the gap of 2.38 eV are DD-RSH-CAM's by our DFT code for the crystal's own cell, whose atoms were relaxed likewise, but on a k-mesh and with its symmetry kept. That hardly changed the gap. DD-RSH-CAM's share of exact exchange falls from 100% at short range to 12% at long range, which is the inverse of the crystal's electronic permittivity, and is half way between at 0.4 Å.", "The study in r²SCAN has these doubts. A charge more negative than 0 would be unusual for this defect, and isn't counted. Whether a charge more negative than +1 is stable isn't known, since that turns on an energy that this method can't give. The hybrid started only from its structures, so a level beside a charge of −1 isn't settled here either.", "At each structure's end our DFT code searched for a lower electronic state, with the net spin free. The atoms were held in that search, so it can miss a state that is lower only once they have moved. For the states that count it found none more than 0.03 eV lower.", "With r²SCAN, VASP also relaxed the states that are stable or nearly so in a larger supercell, of 96 atoms whose images lie 13.9 Å apart, and corrected them likewise. That changed their energies by −0.01 eV at +1, +0.06 eV at 0 and +0.10 eV at −1. DD-RSH-CAM wasn't run in that cell, and its energies at those charges are given the same changes. Any other charge takes the change of the nearest one that was repeated.", "As the Fermi level rises through the gap, the defect's charge seems to go from +1 to −1. (+1/−1) isn't settled, and came out 2.06 eV above the valence-band top and 0.32 eV below the conduction-band bottom. It takes more than one electron at once (negative U), and there the charge 0 lies 0.14 eV higher.", "Counting from the valence-band top, the study from r²SCAN's energies, in HSE06's gap of 2.3 eV, has (+1/−1) at 2.07 eV. That puts (+1/−1) 0.19 eV below HSE06's conduction-band bottom. Not all of that study's levels are settled.", "At a charge of +1, it has 2 Al at 2.72 Å, 2 In at 2.77 Å and 6 P at 2.87 to 2.90 Å. At a charge of −1, it has 4 P at 2.84 to 3.25 Å, 2 Al at 2.90 to 3.31 Å and 1 In at 3.46 Å, and one Al atom has moved 1.8 Å away from it.", "The defect's own relaxation in DD-RSH-CAM gained 0.02 eV at +1, 0.01 eV at 0 and 0.01 eV at −1.", "The following capture's numbers are only for information, and aren't settled, since one of its two states isn't counted as stable. At a charge of −1 the defect can capture a hole from the valence-band top, which frees 1.92 eV. The atoms then move, by 2.4 amu^½ Å in mass-weighted distance, and give 0.20 eV to phonons, so the emission peaks at 1.72 eV. Of that relaxation, 0.04 eV is the correction for the cell's size, mostly for the ions' polarisation beyond it. The motion and its forces are only those within the cell. By the forces that set off that motion, the phonons' mean energy is 35 meV, and so the Huang–Rhys factor is 5.7. That makes the band 0.20 eV wide at half its height in the cold, and 0.26 eV at 300 K. The two states' parabolas cross 3.7 eV up, which is the classical barrier to capture without light. Any error in DD-RSH-CAM's gap passes into these energies. The two charges' structures weren't found in matching places and orientations, and copies that are alike in the crystal can differ in energy in this supercell at its one k-point. So the final state was relaxed again from its copy nearest the initial structure, and ended 0.07 eV lower. The forces lead towards that copy, so the relaxation and distance above are to it. This capture is at the level (0/−1), 1.92 eV above the valence-band top and 0.46 eV below the conduction-band bottom. That isn't among the levels above, since the state at a charge of 0 misses being stable by 0.14 eV where it comes nearest. In that state, with one unpaired electron, it has 4 P at 2.84 to 3.14 Å, 2 Al at 2.87 to 3.35 Å and 2 In at 3.37 to 3.44 Å, and one Al atom has moved 1.7 Å away from it."]}, "run_times": ["HSE06 single point, with a search for lower states, in our DFT code, 2 runs (48 to 49 atoms): 66 to 97 s each on 8 vCPUs (AMD EPYC).", "HSE06 relaxation, with a search for lower states, in our DFT code, 5 runs (48 to 49 atoms): 31 to 306 s each on 8 vCPUs (AMD EPYC, Intel Xeon).", "HSE06 band edges of the host in our DFT code (4 atoms): 3 s on 16 vCPUs (AMD EPYC).", "HSE06 relaxation of the host's own cell in our DFT code (4 atoms): 10 s on 8 vCPUs (Intel Xeon).", "HSE06 band edges of the host in our DFT code (4 atoms): 5 s on 8 vCPUs (AMD EPYC).", "DD-RSH-CAM single point, with a search for lower states, in our DFT code, 2 runs (48 to 49 atoms): 85 to 156 s each on 8 vCPUs (AMD EPYC, Intel Xeon).", "DD-RSH-CAM relaxation, with a search for lower states, in our DFT code, 5 runs (48 to 49 atoms): 56 to 355 s each on 8 vCPUs (AMD EPYC, Intel Xeon).", "DD-RSH-CAM band edges of the host in our DFT code (4 atoms): 5 s on 16 vCPUs (AMD EPYC).", "DD-RSH-CAM relaxation of the host's own cell in our DFT code (4 atoms): 28 s on 8 vCPUs (Intel Xeon).", "DD-RSH-CAM band edges of the host in our DFT code (4 atoms): 12 s on 8 vCPUs (Intel Xeon).", "HSE06 single point of a reference in our DFT code (1 atoms): 9 s on 8 vCPUs (AMD EPYC).", "r²SCAN single point, with a search for lower states, in our DFT code, 3 runs (48 to 49 atoms): 29 to 73 s each on 8 vCPUs (AMD EPYC, Intel Xeon).", "r²SCAN single point of a reference in our DFT code (1 atoms): 6 s on 8 vCPUs (AMD EPYC).", "G₀W₀ of the host in our DFT code (4 atoms): 7 s on 16 vCPUs (AMD EPYC).", "G₀W₀ of a doped supercell in our DFT code, 2 runs (49 atoms): 45 to 69 s each on 16 vCPUs (AMD EPYC)."]}